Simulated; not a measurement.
{"formula": "VCuSb", "space_group": "I4/mmm", "property": "relaxed structure and formation energy", "method": {"name": "r²SCAN", "program": "dft", "known_error": "On magnetic metals in our tests, it missed measured formation enthalpies by 0.08 eV per atom and volumes by 2% on average. Its competing phases and elements may have used any of our builds. Put on one zero, their energies agreed within 0.13 meV per atom in nine of ten, but about one magnetic run in fifty ended in another state."}, "notes": ["A learned potential took the relaxation's first steps, and DFT finished it. No distortion of lower symmetry was looked for, except any that an order of spins or orbitals brings, so the crystal may be unstable against one.", "The values with spin–orbit coupling rest on a further run, with no atom moved and the spins started along c. All the others leave it out.", "The hull is built from a list of measured and predicted phases of these elements, in the same method. Most of those were relaxed by a learned potential and then loosely by DFT, which in a few left the potential's cell as it was.", "In our tests the cohesive energies of 22 transition metals missed by 0.4 eV per atom on average, and a compound carries its elements' errors in proportion.", "The states at the Fermi level are averaged over about 0.1 eV.", "The formation energy is relative to bcc V, fcc Cu and rhombohedral Sb.", "Our list of phases has no other structure of this formula, so none was compared."], "caution": "Some of these results are doubtful; see the notes after them.", "values": {"formation_energy_eV_per_atom": -0.129, "energy_above_hull_meV_per_atom": 55, "cohesive_energy_eV_per_atom": 3.83, "band_gap_eV": 0.0, "states_at_fermi_level_per_eV_per_atom": 0.5, "unenhanced_sommerfeld_coefficient_mJ_per_K2_per_mol_of_atoms": 1.19, "density_g_per_cm3": 7.8, "volume_Å3_per_atom": 16.77, "magnetic_order": "antiferromagnetic", "kind_of_order_is_decided_in_this_method": true, "net_moment_μB_per_formula_unit": 0.0, "formation_energy_with_spin_orbit_eV_per_atom": -0.126, "band_gap_with_spin_orbit_eV": 0.0, "states_at_fermi_level_with_spin_orbit_per_eV_per_atom": 0.51, "dimensions_of_bonding": 3, "is_polar": false, "nearest_neighbours_Å": {"V–Cu": 2.68, "Cu–Sb": 2.69}, "neighbours": {"V": "4 Cu at 2.68 Å, 4 V at 2.77 Å and 4 Sb at 2.81 Å [cuboctahedron]", "Cu": "4 V at 2.68 Å and 5 Sb (1 at 2.69 and 4 at 2.78 Å)", "Sb": "5 Cu (1 at 2.69 and 4 at 2.78 Å) and 4 V at 2.81 Å"}, "shortest_distances_of_other_pairs_Å": {"Cu–Cu": 3.66, "Sb–Sb": 3.73}, "lowest_mixture_of_other_formulas": [{"formula": "VSb", "space_group": "Cmcm", "share_of_atoms": 0.667, "formation_energy_eV_per_atom": -0.275, "structure_is_from": "the Materials Project"}, {"formula": "Cu", "share_of_atoms": 0.333}], "energy_above_that_mixture_meV_per_atom": 55}, "structure": {"cell": {"a": 3.923, "c": 13.074}, "sites": [["V", "4c", 0, 0.5, 0], ["Cu", "4e", 0, 0, 0.1401], ["Sb", "4e", 0, 0, 0.3456]], "relaxed_in": "r²SCAN", "before_relaxation": {"source": "a calculated one from the Alexandria database", "space_group": "I4/mmm", "cell": {"a": 3.882, "c": 13.244}, "sites": [["V", "4c", 0, 0.5, 0], ["Cu", "4e", 0, 0, 0.1397], ["Sb", "4e", 0, 0, 0.345]]}}, "notes_on_the_results": {"notes": ["Only some starts reach its moments, and DFT often gives such a metal moments that the real one lacks, so this one's may not be real."]}, "run_times": {"relaxation_and_ground_state": ["The learned potential PET-OMat, first guess at the structure, which DFT may not use (6 atoms): 7 s on 4 vCPUs (Intel Xeon).", "r²SCAN single point, 17 runs: from 4 s (6 atoms, 512 k-points, light settings) to 19 s (12 atoms, 200 k-points, spin-polarised, light settings) on 4 vCPUs, summing to 2.9 min.", "r²SCAN single point, 9 runs (spin-polarised): from 9 s (6 atoms, 1,024 k-points) to 64 s (12 atoms, 288 k-points, light settings) on 16 vCPUs, summing to 4.8 min.", "r²SCAN relaxation, 2 runs (6 atoms, 400 k-points, 6 steps): 6 to 7 s each on 4 vCPUs (AMD EPYC).", "r²SCAN relaxation, 6 runs: from 7 s (6 atoms, 400 k-points, spin-polarised, 6 steps) to 77 s (24 atoms, 256 k-points, spin-polarised, 5 steps) on 16 vCPUs, summing to 3.1 min.", "r²SCAN single point with band energies (6 atoms, 1,024 k-points, bands at 363 k-points, spin-polarised): 24 s on 16 vCPUs (Intel Xeon).", "r²SCAN single point with density of states (6 atoms, 243 k-points, 1,944-point k-mesh for the density of states, spin-polarised): 15 s on 16 vCPUs (Intel Xeon).", "r²SCAN+SOC single point with density of states (6 atoms, 243 k-points, 1,944-point k-mesh for the density of states): 31 s on 16 vCPUs (Intel Xeon).", "Together these used 2.6 vCPU-hours."]}}